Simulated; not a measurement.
{"material": "amorphous Ga₀.₉Be₀.₁O₁.₄₅ on GaN", "family": "amorphous insulators on GaN and silicon carbide", "design": {"channel": "GaN", "host": "Ga", "guest": "Be", "share": 0.1, "nitrogen": 0}, "what": "one cell of amorphous Ga₀.₉Be₀.₁O₁.₄₅", "formula": "Be5Ga46O74", "method": "Quenched from the melt with the learned potential PET-MAD, which also gave the vibrations, and relaxed with its cell in r²SCAN (our DFT code). The gap with vibrations is from one snapshot, so its difference from the gap at rest is noisy. A gap is at Γ. It passes over one filled level for every 20 anions, and up to as many empty ones that are spread over fewer than ten atoms. The optical permittivity is from r²SCAN in VASP.", "check_against_measurements": {"summary": "Barriers for holes were compared with 18 photoemission values from three groups, mostly of simple oxides on GaN. A change of insulator within one group's values was 0.63 eV off, against 1.03 eV for predicting no change, but among the metal oxides alone it was hardly better than predicting no change. Barriers for electrons failed the same check (1.6 eV off, no better than no change), and oxynitrides, the interface's own dipole and the other properties are unchecked.", "properties": {"barrier for holes": {"bar": "missed, with an error in a change of 0.63 eV, where 0.5 was allowed and predicting no change gives 1.03", "least_change_taken_as_resolved": "0.65 eV"}}, "failed": {"barrier for electrons": "an error in a change of 1.63 eV, against a bar of 0.50 and 1.60 for predicting no change"}}, "known_limit": "Against 12 measured cases on GaN and SiC, ten of this method's conduction edges were within about 0.8 eV, as often high as low. MgO's was about 3 eV too low, and that of an oxide of Al and Ti 1.5 eV too high. So a change in the barrier for electrons between insulators was no better than predicting none.", "caveats": ["By our own rule, a cell is partly crystallised if its cations' strongest Bragg peak is over half a perfect crystal's. Glassy ones have 0.15 to 0.4 of it, and some lie between.", "The hybrid's gaps of these glasses can miss those of real films by about 2 eV either way. Silica's is 9.9 eV against a measured 8.9 (Afanas'ev and Stesmans, 2000), and MgO's barriers on GaN are 2.3 eV for holes and 0.1 for electrons, against a measured 1.2 and 2.8 (Supardan and colleagues, 2019)."], "quench_ps": 14.4, "partly_crystallised": false, "density_g_cm3": 4.681, "optical_permittivity_zz": 3.3, "gap_ev": {"r2scan": 2.458, "hse06": 3.592, "dielectric_dependent_pbe0": 4.852, "dielectric_dependent_pbe0_with_vibrations": 4.488}, "cations": {"Be": {"anions_around": 3.6, "median_bond_angstrom": 1.6}, "Ga": {"anions_around": 4.435, "median_bond_angstrom": 1.879}}, "largest_force_left_ev_angstrom": 0.033, "structure_from_learned_potential": {"lattice_angstrom": [[11.662, 0.0, 0.0], [0.0, 11.662, 0.0], [0.0, 0.0, 11.662]], "sites_fractional": [["O", 0.635, 0.3012, 0.1709], ["O", 0.0717, 0.8864, 0.6893], ["Ga", 0.5767, 0.8213, 0.414], ["O", 0.31, 0.6429, 0.2081], ["Ga", 0.2778, 0.7994, 0.1728], ["O", 0.8169, 0.8313, 0.7361], ["O", 0.1108, 0.1352, 0.9601], ["Ga", 0.4991, 0.5398, 0.9375], ["Ga", 0.9365, 0.6921, 0.9663], ["O", 0.3142, 0.5722, 0.4781], ["O", 0.7499, 0.0394, 0.6551], ["O", 0.6954, 0.5813, 0.7031], ["Ga", 0.3796, 0.3466, 0.7991], ["Be", 0.3396, 0.5964, 0.8032], ["O", 0.2309, 0.8039, 0.5135], ["Ga", 0.3058, 0.3039, 0.458], ["O", 0.9876, 0.8269, 0.8992], ["Ga", 0.4897, 0.977, 0.2089], ["O", 0.409, 0.8216, 0.8857], ["Ga", 0.6695, 0.9107, 0.7106], ["O", 0.763, 0.6425, 0.1652], ["O", 0.9512, 0.649, 0.3262], ["O", 0.0123, 0.2277, 0.1455], ["Ga", 0.7999, 0.6741, 0.7682], ["O", 0.5828, 0.9865, 0.0668], ["O", 0.9948, 0.7474, 0.1003], ["Be", 0.4968, 0.7614, 0.8153], ["O", 0.0704, 0.6348, 0.5526], ["O", 0.8488, 0.2719, 0.336], ["O", 0.8422, 0.4019, 0.1185], ["O", 0.8808, 0.8887, 0.2402], ["Ga", 0.6012, 0.1518, 0.0913], ["Ga", 0.3958, 0.6229, 0.3418], ["O", 0.9322, 0.2972, 0.7423], ["O", 0.2398, 0.2298, 0.1743], ["O", 0.1603, 0.3076, 0.4156], ["Be", 0.3783, 0.2368, 0.2091], ["Ga", 0.886, 0.7341, 0.2075], ["O", 0.6198, 0.9091, 0.2825], ["O", 0.4826, 0.6281, 0.8057], ["Ga", 0.5364, 0.4217, 0.1665], ["O", 0.1958, 0.8758, 0.2852], ["Ga", 0.2991, 0.9019, 0.4092], ["Ga", 0.255, 0.0798, 0.6263], ["O", 0.3928, 0.8889, 0.1212], ["O", 0.1986, 0.015, 0.4898], ["Ga", 0.4494, 0.1366, 0.422], ["O", 0.946, 0.5365, 0.9921], ["Ga", 0.465, 0.9399, 0.9716], ["O", 0.1983, 0.9319, 0.9023], ["Ga", 0.9065, 0.1415, 0.4084], ["O", 0.5878, 0.1683, 0.4943], ["Ga", 0.105, 0.9026, 0.5433], ["Ga", 0.7922, 0.2726, 0.1898], ["O", 0.3411, 0.5635, 0.9444], ["O", 0.6682, 0.6891, 0.4117], ["O", 0.7887, 0.0368, 0.3934], ["O", 0.6869, 0.2581, 0.7196], ["O", 0.9284, 0.0799, 0.7926], ["O", 0.5298, 0.6129, 0.5784], ["O", 0.0176, 0.3363, 0.9322], ["Ga", 0.7558, 0.9847, 0.2462], ["Ga", 0.5704, 0.2886, 0.6039], ["O", 0.2683, 0.6954, 0.733], ["O", 0.9969, 0.8674, 0.4347], ["O", 0.8484, 0.2082, 0.5402], ["Ga", 0.2414, 0.0908, 0.8832], ["Ga", 0.9462, 0.9207, 0.7747], ["O", 0.9316, 0.5581, 0.7575], ["O", 0.2869, 0.2827, 0.9043], ["O", 0.3294, 0.9661, 0.701], ["Ga", 0.4157, 0.5105, 0.5873], ["Ga", 0.1111, 0.2667, 0.2711], ["O", 0.4039, 0.3566, 0.1264], ["Ga", 0.2229, 0.6661, 0.5796], ["Ga", 0.9562, 0.7206, 0.4658], ["Ga", 0.2753, 0.8509, 0.7896], ["O", 0.7825, 0.67, 0.9278], ["O", 0.9405, 0.4323, 0.4914], ["O", 0.5805, 0.9832, 0.8219], ["O", 0.1689, 0.4553, 0.0669], ["Ga", 0.0362, 0.2033, 0.8334], ["O", 0.3319, 0.4809, 0.7221], ["O", 0.4389, 0.3678, 0.5379], ["Ga", 0.2412, 0.5924, 0.0651], ["Ga", 0.5176, 0.1228, 0.8296], ["O", 0.6727, 0.4091, 0.5391], ["Ga", 0.0944, 0.8706, 0.0113], ["Ga", 0.9181, 0.4241, 0.849], ["O", 0.6124, 0.9102, 0.5376], ["O", 0.4276, 0.7753, 0.3741], ["O", 0.7657, 0.4265, 0.8998], ["Ga", 0.6793, 0.5902, 0.2893], ["O", 0.4642, 0.2308, 0.7259], ["O", 0.6004, 0.5236, 0.0549], ["O", 0.7753, 0.4819, 0.3513], ["O", 0.4692, 0.134, 0.1815], ["O", 0.2022, 0.7467, 0.0435], ["O", 0.8459, 0.6468, 0.5537], ["O", 0.4029, 0.2624, 0.3393], ["O", 0.3938, 0.0768, 0.9243], ["Ga", 0.8301, 0.1766, 0.6982], ["Be", 0.065, 0.1204, 0.0821], ["Be", 0.5771, 0.646, 0.7029], ["O", 0.5939, 0.7766, 0.7338], ["Ga", 0.0062, 0.3955, 0.0836], ["O", 0.1752, 0.1514, 0.7453], ["O", 0.5261, 0.535, 0.2851], ["O", 0.0686, 0.9872, 0.1196], ["O", 0.5173, 0.4065, 0.8576], ["O", 0.4204, 0.9947, 0.364], ["O", 0.7517, 0.117, 0.1573], ["O", 0.0407, 0.4213, 0.2453], ["Ga", 0.9364, 0.4877, 0.3351], ["Ga", 0.6894, 0.5767, 0.5396], ["O", 0.3469, 0.1711, 0.5394], ["Ga", 0.8006, 0.3502, 0.4694], ["Ga", 0.956, 0.5361, 0.6059], ["Ga", 0.773, 0.5277, 0.0308], ["Ga", 0.0404, 0.9475, 0.2757], ["Ga", 0.6551, 0.3287, 0.8581], ["Ga", 0.2648, 0.3303, 0.0506], ["Ga", 0.6889, 0.0467, 0.5124], ["O", 0.0338, 0.0947, 0.3378], ["O", 0.6094, 0.2014, 0.9401]]}, "structure_after_r2scan": {"lattice_angstrom": [[11.459, 0.179, 0.102], [0.179, 11.642, 0.044], [0.102, 0.044, 11.799]], "sites_fractional": [["O", 0.6468, 0.2979, 0.1641], ["O", 0.0764, 0.8881, 0.6928], ["Ga", 0.5743, 0.8232, 0.4122], ["O", 0.3103, 0.6433, 0.2091], ["Ga", 0.2835, 0.8019, 0.1745], ["O", 0.8203, 0.8291, 0.7335], ["O", 0.1025, 0.1338, 0.9628], ["Ga", 0.4973, 0.5377, 0.9391], ["Ga", 0.9249, 0.6996, 0.9648], ["O", 0.3135, 0.5738, 0.4777], ["O", 0.7515, 0.0371, 0.6511], ["O", 0.6981, 0.5745, 0.6983], ["Ga", 0.3762, 0.3474, 0.8015], ["Be", 0.3394, 0.5975, 0.8032], ["O", 0.2314, 0.8048, 0.5127], ["Ga", 0.2975, 0.3034, 0.4577], ["O", 0.9831, 0.8321, 0.902], ["Ga", 0.4927, 0.9795, 0.2061], ["O", 0.4142, 0.8221, 0.8881], ["Ga", 0.6705, 0.9087, 0.7081], ["O", 0.7633, 0.6445, 0.1661], ["O", 0.9606, 0.6477, 0.3271], ["O", 0.9916, 0.2222, 0.1466], ["Ga", 0.7928, 0.6739, 0.7662], ["O", 0.5892, 0.9869, 0.0656], ["O", 0.9922, 0.7433, 0.0952], ["Be", 0.502, 0.7579, 0.8177], ["O", 0.0713, 0.6364, 0.5543], ["O", 0.8487, 0.2711, 0.3361], ["O", 0.8409, 0.4086, 0.1191], ["O", 0.8865, 0.8829, 0.2463], ["Ga", 0.6103, 0.152, 0.0905], ["Ga", 0.3953, 0.6223, 0.3417], ["O", 0.9295, 0.297, 0.7452], ["O", 0.2353, 0.2315, 0.1718], ["O", 0.1515, 0.3055, 0.4115], ["Be", 0.3769, 0.2381, 0.2099], ["Ga", 0.8895, 0.7293, 0.2094], ["O", 0.623, 0.9099, 0.2829], ["O", 0.4848, 0.6257, 0.807], ["Ga", 0.5408, 0.4168, 0.1671], ["O", 0.1972, 0.8779, 0.2865], ["Ga", 0.2983, 0.9042, 0.4096], ["Ga", 0.2555, 0.0778, 0.6299], ["O", 0.3986, 0.89, 0.1215], ["O", 0.1955, 0.0176, 0.4952], ["Ga", 0.4482, 0.1356, 0.4232], ["O", 0.9415, 0.5423, 0.986], ["Ga", 0.4735, 0.9389, 0.9709], ["O", 0.1975, 0.9338, 0.9022], ["Ga", 0.9085, 0.1408, 0.4092], ["O", 0.5865, 0.1665, 0.495], ["Ga", 0.1026, 0.9041, 0.5464], ["Ga", 0.8159, 0.2649, 0.1825], ["O", 0.3373, 0.5652, 0.9438], ["O", 0.6635, 0.6871, 0.4092], ["O", 0.791, 0.0379, 0.3923], ["O", 0.6855, 0.2575, 0.7185], ["O", 0.9257, 0.0797, 0.7926], ["O", 0.5269, 0.6124, 0.5807], ["O", 0.0182, 0.3399, 0.9329], ["Ga", 0.7603, 0.9836, 0.248], ["Ga", 0.5674, 0.2863, 0.6029], ["O", 0.2697, 0.6987, 0.7341], ["O", 0.9954, 0.8704, 0.4394], ["O", 0.8551, 0.2085, 0.5412], ["Ga", 0.2404, 0.0926, 0.889], ["Ga", 0.9449, 0.9208, 0.7753], ["O", 0.9316, 0.5589, 0.7547], ["O", 0.2842, 0.2839, 0.9083], ["O", 0.3365, 0.9621, 0.6975], ["Ga", 0.4145, 0.5089, 0.5859], ["Ga", 0.1038, 0.2605, 0.2689], ["O", 0.4035, 0.3582, 0.1298], ["Ga", 0.2236, 0.6699, 0.5835], ["Ga", 0.9578, 0.7224, 0.4642], ["Ga", 0.2784, 0.8535, 0.7904], ["O", 0.7716, 0.6736, 0.9245], ["O", 0.9433, 0.4316, 0.4938], ["O", 0.5851, 0.9819, 0.8228], ["O", 0.1663, 0.4628, 0.0664], ["Ga", 0.0328, 0.2035, 0.8355], ["O", 0.3317, 0.483, 0.7234], ["O", 0.4329, 0.3656, 0.5366], ["Ga", 0.2404, 0.5977, 0.0678], ["Ga", 0.5207, 0.1241, 0.8319], ["O", 0.6686, 0.407, 0.5378], ["Ga", 0.0926, 0.8711, 0.0108], ["Ga", 0.9175, 0.4269, 0.8464], ["O", 0.6122, 0.9075, 0.5359], ["O", 0.4262, 0.7752, 0.3703], ["O", 0.7629, 0.4278, 0.8995], ["Ga", 0.6788, 0.5895, 0.2878], ["O", 0.4617, 0.23, 0.7271], ["O", 0.5972, 0.5252, 0.0564], ["O", 0.7784, 0.4869, 0.3584], ["O", 0.4728, 0.137, 0.1804], ["O", 0.2061, 0.7534, 0.0482], ["O", 0.8437, 0.6489, 0.5487], ["O", 0.3976, 0.2605, 0.3394], ["O", 0.3953, 0.0761, 0.9256], ["Ga", 0.8308, 0.1751, 0.6957], ["Be", 0.051, 0.1169, 0.0817], ["Be", 0.5768, 0.6407, 0.7014], ["O", 0.5998, 0.7717, 0.7333], ["Ga", 0.004, 0.4104, 0.0783], ["O", 0.1761, 0.1513, 0.7506], ["O", 0.5271, 0.5306, 0.2848], ["O", 0.0635, 0.9854, 0.1198], ["O", 0.5138, 0.4024, 0.8633], ["O", 0.4204, 0.9957, 0.3631], ["O", 0.7618, 0.1109, 0.1552], ["O", 0.0385, 0.4161, 0.2406], ["Ga", 0.9423, 0.4874, 0.3401], ["Ga", 0.6895, 0.5752, 0.5352], ["O", 0.3426, 0.1714, 0.5403], ["Ga", 0.802, 0.3501, 0.4685], ["Ga", 0.9555, 0.538, 0.6045], ["Ga", 0.7684, 0.5293, 0.0292], ["Ga", 0.0418, 0.9465, 0.276], ["Ga", 0.6575, 0.327, 0.8573], ["Ga", 0.2651, 0.3346, 0.0522], ["Ga", 0.6893, 0.0421, 0.5112], ["O", 0.0388, 0.0953, 0.3341], ["O", 0.6153, 0.1982, 0.9384]]}, "run_times": ["r²SCAN and HSE06 on the channel's crystal in our DFT code (4 atoms): 11 s on 16 vCPUs (Intel Xeon).", "melt, quench and vibrations of the glass with PET-MAD, 6 runs (125 atoms): 1,600 to 3,230 s each on 4 vCPUs (AMD EPYC, Intel Xeon).", "r²SCAN relaxation of the glass in our DFT code, 6 runs (125 atoms): 247 to 411 s each on 16 vCPUs (AMD EPYC, Intel Xeon).", "levels of the glass in our DFT code, once with HSE06 and twice with dielectric-dependent PBE0, 6 runs (125 atoms): 577 to 704 s each on 16 vCPUs (AMD EPYC, Intel Xeon).", "melt and quench of the insulator on the channel with PET-MAD, 10 runs (307 atoms): 766 to 1,980 s each on 16 vCPUs (AMD EPYC, Intel Xeon).", "r²SCAN relaxation of the stack in our DFT code, 10 runs (397 atoms): 268 to 1,470 s each on 16 vCPUs (AMD EPYC, Intel Xeon)."]}